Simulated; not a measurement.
{"formula": "PbSe", "space_group": "Pm-3m", "property": "phonon spectrum", "method": {"name": "harmonic phonons by finite displacements in r²SCAN+rVV10", "program": "Our DFT code for the forces and phonopy 4.13 for the interpolation, with our own scripts for the force constants and sums", "known_error": "In our tests of r²SCAN, 11 of 136 crystals with a measured structure had an imaginary mode, and in 7 crystals whose lowest mode was at 20i to 73i cm⁻¹, VASP's lay within 9 cm⁻¹ of it."}, "notes": ["The force constants are from frozen waves at 5 distinct wavevectors, on a superlattice that is at least 10 Å across.", "The electrons are smeared by 0.15 eV, which weakens any anomaly that comes from the Fermi surface.", "The zone's boundary is listed only where a wave doubles the cell.", "In a metal an imaginary mode can depend on the functional: in our test on a compound without moments, one of about 70i cm⁻¹ in r²SCAN was a real 75 in PBEsol.", "The k-points can move a metal's low modes far: in our tests a denser mesh raised one by half in one metal, and made a large imaginary one real in another.", "The dispersion's lines are in the reciprocal axes of the conventional cell, and run from Γ up to the wave that doubles the primitive cell. A point with * is interpolated, which is least sure for the lowest branches, and can make a real mode imaginary.", "A negative frequency is an imaginary one.", "The vibrations are calculated without spin–orbit coupling, which can shift them with such heavy atoms."], "caution": "Some of these results are doubtful; see the notes after them.", "values": {"has_imaginary_modes": true, "most_imaginary_frequency_cm-1": -96, "most_imaginary_at": "M", "highest_frequency_cm-1": 145, "optical_frequencies_at_gamma_cm-1": [-71, -71, -71], "frequencies_at_zone_boundary_cm-1": {"M": [-96, -48, -48, -46, 65, 65], "X": [-55, -55, -18, -18, 99, 145], "R": [60, 60, 60, 115, 115, 115]}, "dispersion_cm-1": {"(ζ, 0, 0)": {"ζ = 0": [-71, -71, -71, 0, 0, 0], "ζ = 1/8*": [-64, -64, -38, -4, -4, 48], "ζ = 1/4*": [-52, -52, -15, -15, 64, 101], "ζ = 3/8*": [-50, -50, -20, -20, 90, 135], "ζ = 1/2": [-55, -55, -18, -18, 99, 145]}, "(ζ, ζ, 0)": {"ζ = 0": [-71, -71, -71, 0, 0, 0], "ζ = 1/8*": [-58, -46, -9, -5, 45, 48], "ζ = 1/4*": [-48, -30, 27, 53, 75, 90], "ζ = 3/8*": [-80, -40, -16, 27, 72, 80], "ζ = 1/2": [-96, -48, -48, -46, 65, 65]}, "(ζ, ζ, ζ)": {"ζ = 0": [-71, -71, -71, 0, 0, 0], "ζ = 1/8*": [-42, -42, 28, 43, 43, 53], "ζ = 1/4": [24, 24, 45, 67, 67, 100], "ζ = 3/8*": [47, 47, 51, 93, 93, 108], "ζ = 1/2": [60, 60, 60, 115, 115, 115]}}, "density_of_states": {"bin_width_cm-1": 10, "percent_of_modes": [2, 4, 8, 7, 7, 4, 2, 8, 7, 6, 6, 2, 1, 1, 0], "percent_imaginary": 33.6}, "mean_frequency_cm-1": null, "zero_point_energy_meV_per_atom": null, "vibrational_entropy_J_per_K_mol_atoms": null, "isochoric_heat_capacity_J_per_K_mol_atoms": null}, "structure": {"cell": {"a": 3.739}, "sites": [["Pb", "1a", 0, 0, 0], ["Se", "1b", 0.5, 0.5, 0.5]], "relaxed_in": "r²SCAN+rVV10", "starting_structure": "a calculated one from the Materials Project"}, "ground_state": {"method": "r²SCAN+rVV10", "program": "our DFT code", "energy_above_hull_meV_per_atom": 238, "magnetic_order": "none"}, "notes_on_the_results": {"notes": ["The imaginary modes weren't calculated again with more k-points, although too few can make one where the bands are steep.", "There are imaginary modes at 3 of the 5 wavevectors that were calculated. The lowest calculated mode is 96i cm⁻¹ at M. It has 100% of its kinetic energy on Se. Se moves furthest. So the crystal, as calculated, would distort at 0 K, unless zero-point motion prevents it. Heat can make such a structure stable, which harmonic phonons can't show.", "The sums over the modes don't count as values, since they need every mode to be real. With every imaginary mode, which is 33.6% of all, taken as a real one of the same size, the sums over the zone give a mean frequency of 53 cm⁻¹, a zero-point energy of 9.9 meV per atom, and at 298 K an entropy of 64.2 and a heat capacity of 24.8 J/(K·mol of atoms).", "The remaining notes are on the crystal's structure and ground state.", "The crystal lies 238 meV per atom above another structure of this formula, a measured one (COD 9011360) in space group Fm-3m.", "Spin–orbit coupling takes the ground state's density of states at the Fermi level from 0.31 to 0.41 per eV per atom."]}, "run_times": {"this_property": ["Our DFT code, r²SCAN+rVV10 single point (2 atoms, 5,488 k-points): 9 s on 4 vCPUs (AMD EPYC).", "Our DFT code, r²SCAN+rVV10 single point, 6 runs: from 22 s (2 atoms, 5,488 k-points) to 69 s (8 atoms, 1,372 k-points) on 16 vCPUs (AMD EPYC), summing to 3.7 min.", "phonopy, phonon spectrum and thermal properties from given force constants (2 atoms): 2 s on 4 vCPUs (AMD EPYC).", "phonopy, phonon density of states from given force constants (2 atoms): 2 s on 4 vCPUs (AMD EPYC).", "phonopy, phonon dispersion from given force constants (2 atoms): 2 s on 4 vCPUs (AMD EPYC).", "Together these used 60 vCPU-minutes."]}}